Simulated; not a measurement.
{"material": "amorphous SiO₂/largely crystalline HfO₂ with an oxide layer of 75% Li and 25% Al", "family": "dipole layers between amorphous silica and largely crystalline hafnia", "design": {"dopant": "Al", "codopant": "Li", "share": 75}, "added_cations_1e14_per_cm2": {"Al": 1.81, "Li": 5.44}, "method": "Learned potentials made this structure. NEP89 quenched the two films, and PET-MAD relaxed them, and then, with every mass set to 25 u, melted the middle of the stack at 5000 K, held it at 3200 K for 4.5 ps, cooled it to 1400 K in 9 ps and then to 100 K, and relaxed it. r²SCAN at 500 eV (PAW, Γ point, dipole correction) then relaxed it for up to 12 steps, towards 0.12 eV/Å. Atoms tagged 0 stayed where the potentials put them, and those tagged 2 moved as one body. The undoped stacks' and crystalline oxides' values were calculated beforehand in the DFT code, with the same PAW files. A threshold shift is the vacuum step of a blank, which is the same stack with a layer of HfO₂, less this stack's.", "check_against_measurements": "This method missed its check: for six elements, differences between mean shifts were 0.32 V off, where 0.25 was allowed and predicting no change gives 0.44. That supports a large change's direction, and not its size. The other quantities are unchecked. Measured with Al alone, in other stacks: +40 mV for each 10¹⁴/cm² (Suarez-Segovia et al., IEEE Electron Device Letters), and +0.12 V for 0.56 nm of its oxide (Zheng et al., IEEE Transactions on Electron Devices, 2022). No measured shift was compared for Li.", "limits": "There is no silicon channel, gate metal or fixed charge, and the layer was put at the interface by hand. The potentials have no explicit long-range electrostatics. PET-MAD's energies favour large dipoles more than r²SCAN's do, so it probably exaggerates differences between layers. The slab's free faces can set its gap. The melt's height is fixed by an assumed volume for each oxide, which the added thickness mostly repeats.", "note": "This is one small glass. Its step scatters from glass to glass by 0.6 to 1.2 V, depending on the layer, so only the mean of many is a prediction. A state's shares are as the DFT code divides it among the atoms, and another division would give other shares.", "zero_of_the_shifts": "The blank only adds HfO₂ to HfO₂, which should shift nothing, yet its vacuum step lies 0.26 ± 0.05 V from that of the stack with no layer, for an unknown cause. So the zero of these shifts is unsure by about that much, and those from the blank were mostly more negative than the measured ones.", "threshold_shift_of_all_cells_V": {"mean": -0.633, "standard_error": 0.081, "cells": 126, "mean_from_the_stack_with_no_layer": -0.372}, "r2SCAN": {"vacuum_step_hafnia_less_silica_eV": -2.263, "slab_gap_eV": 3.323, "highest_filled_state_shares": {"O": 0.93, "Si": 0.04, "Hf": 0.0, "Li": 0.02, "Al": 0.0}, "lowest_empty_state_shares": {"O": 0.39, "Si": 0.0, "Hf": 0.61, "Li": 0.0, "Al": 0.0}, "threshold_shift_V": 0.603, "largest_force_left_eV_per_angstrom": 0.125, "dopants": {"Al": {"effective_coordination_number": 3.87, "oxygen_bond_angstrom": 1.772, "share_of_its_oxygens_on_Si": 0.5, "share_of_its_oxygens_on_Hf": 0.5}, "Li": {"effective_coordination_number": 2.93, "oxygen_bond_angstrom": 1.918, "share_of_its_oxygens_on_Si": 0.71, "share_of_its_oxygens_on_Hf": 0.59}}, "Si_O_Si_bridges": 40, "oxygens_on_one_Si": 17, "O_O_bonds": 0}, "structure_from_the_learned_potentials": {"cell_angstrom": [10.5, 10.5, 28.0], "elements": "O O O O O O Si O O O O Si O Si O O O O O O Si Si O O O Si O O Si Si O O Si O O O Si Si O O O Si O Si O Si O O O O O Si Si Si O O Si Si O Si O Si O Si O O O Si O O O Si O Hf Hf O O Hf O Hf Hf O O Hf O O Hf O O O O O Hf Hf Hf O O O O O O Hf O Hf O O O Hf O Hf O Hf Hf Hf O O Hf O O O O O O Hf O O O O O O O O Hf O O O Hf Hf O O Hf Hf O O O Li Li O O Li Al Li Li O O O Al Li", "tags": "01110010100100101010101110010100001011001011010001100111001001001101110112221122112222222111111122212222122211122111112121111222112112212122211111111111111111", "positions_angstrom": [[5.513, 0.102, 5.675], [9.438, 0.661, 9.856], [10.006, 6.153, 12.221], [6.162, 6.929, 10.506], [1.048, 9.253, 6.438], [4.401, 6.578, 8.563], [4.332, 3.608, 9.804], [0.268, 1.223, 5.633], [8.042, 2.469, 11.161], [9.171, 1.807, 7.62], [7.974, 6.078, 5.505], [3.768, 3.772, 14.891], [6.774, 4.021, 6.484], [9.333, 6.546, 8.247], [9.034, 8.972, 15.336], [2.059, 8.61, 8.752], [9.46, 1.549, 15.141], [5.366, 3.629, 8.565], [9.504, 6.754, 9.824], [2.837, 3.448, 9.125], [5.126, 7.654, 9.506], [8.251, 4.642, 6.284], [4.463, 4.938, 10.718], [8.873, 4.376, 13.719], [3.893, 3.494, 13.321], [6.03, 10.327, 8.689], [4.247, 4.987, 6.521], [6.707, 0.289, 10.103], [10.263, 1.562, 8.772], [2.37, 8.607, 10.343], [8.074, 7.434, 7.692], [4.642, 2.486, 6.266], [9.298, 1.867, 6.0], [9.106, 3.44, 5.562], [1.111, 9.93, 13.847], [2.879, 0.58, 6.174], [8.12, 0.9, 10.814], [0.226, 6.406, 10.827], [4.71, 0.629, 8.148], [7.489, 8.835, 5.578], [8.334, 0.101, 12.218], [4.408, 0.924, 6.558], [1.406, 7.5, 11.042], [2.342, 10.148, 12.889], [7.22, 0.104, 7.635], [3.315, 2.499, 12.158], [5.75, 8.758, 8.452], [9.016, 5.047, 7.673], [2.831, 7.26, 6.617], [1.947, 3.169, 11.575], [2.139, 9.905, 11.267], [1.318, 0.357, 6.554], [1.547, 7.996, 7.344], [1.53, 3.66, 10.08], [10.416, 6.452, 14.726], [1.054, 5.18, 10.201], [7.268, 7.373, 6.259], [4.265, 6.544, 6.941], [4.898, 6.558, 12.763], [5.257, 3.793, 6.953], [1.049, 0.831, 8.091], [5.617, 5.761, 11.591], [5.643, 7.14, 6.299], [7.098, 10.354, 6.023], [4.385, 2.396, 10.93], [3.986, 8.338, 10.472], [0.276, 7.023, 7.627], [8.902, 1.735, 16.697], [6.758, 4.756, 12.037], [0.272, 2.893, 9.482], [8.124, 0.929, 5.361], [9.248, 5.975, 13.637], [5.716, 1.854, 18.292], [0.41, 1.867, 22.208], [0.41, 7.122, 22.206], [5.663, 3.02, 22.63], [2.332, 1.615, 18.464], [4.866, 5.956, 16.286], [9.164, 8.271, 22.631], [9.161, 9.707, 21.102], [0.512, 0.314, 18.496], [8.61, 1.61, 18.46], [2.155, 8.269, 22.632], [7.41, 7.123, 22.211], [7.41, 0.617, 20.622], [3.909, 0.617, 20.619], [2.16, 4.456, 21.109], [5.66, 8.271, 22.639], [9.16, 5.829, 22.58], [6.163, 4.81, 18.743], [5.544, 9.806, 19.036], [5.156, 3.949, 15.705], [7.957, 0.469, 14.101], [0.081, 8.024, 16.075], [7.436, 10.269, 18.373], [0.686, 9.805, 16.848], [7.414, 3.344, 20.815], [3.91, 5.869, 20.624], [0.413, 5.86, 20.627], [6.544, 9.586, 14.361], [0.412, 3.334, 20.817], [3.91, 7.12, 22.211], [5.657, 0.579, 22.576], [2.159, 9.704, 21.101], [7.12, 2.224, 13.769], [0.41, 8.584, 20.808], [2.163, 5.827, 22.581], [5.662, 4.46, 21.105], [2.344, 7.969, 15.775], [4.122, 0.634, 18.449], [1.154, 7.287, 17.93], [5.66, 9.708, 21.107], [9.164, 4.458, 21.108], [7.227, 3.165, 18.486], [8.081, 3.201, 16.633], [8.928, 4.695, 18.959], [1.706, 3.136, 17.332], [7.726, 0.517, 16.518], [2.158, 3.016, 22.637], [3.2, 5.318, 15.064], [3.91, 3.342, 20.82], [5.063, 7.717, 15.392], [1.906, 4.447, 18.86], [7.54, 6.462, 18.325], [2.772, 2.796, 15.708], [9.159, 0.577, 22.575], [3.911, 8.591, 20.822], [0.41, 0.61, 20.623], [9.293, 9.708, 18.997], [4.119, 6.74, 17.889], [7.409, 5.87, 20.627], [0.083, 1.918, 17.249], [2.863, 8.216, 17.731], [9.16, 3.019, 22.634], [5.658, 5.829, 22.579], [7.204, 8.366, 17.606], [7.41, 1.873, 22.204], [0.237, 5.609, 18.436], [7.409, 8.591, 20.82], [2.159, 0.574, 22.573], [3.909, 1.869, 22.205], [7.23, 8.04, 15.374], [2.286, 9.714, 19.019], [9.324, 6.83, 17.438], [7.937, 6.863, 13.943], [1.399, 5.569, 15.358], [9.535, 3.838, 15.389], [0.453, 4.577, 16.686], [2.961, 1.162, 12.935], [5.133, 8.408, 12.648], [7.714, 3.43, 12.578], [6.822, 3.368, 15.201], [3.255, 6.162, 13.243], [3.608, 9.246, 13.482], [3.859, 9.893, 16.77], [6.854, 6.084, 16.488], [3.771, 8.93, 15.176], [0.509, 0.438, 15.175]]}, "structure_after_r2SCAN": {"cell_angstrom": [10.5, 10.5, 28.0], "elements": "O O O O O O Si O O O O Si O Si O O O O O O Si Si O O O Si O O Si Si O O Si O O O Si Si O O O Si O Si O Si O O O O O Si Si Si O O Si Si O Si O Si O Si O O O Si O O O Si O Hf Hf O O Hf O Hf Hf O O Hf O O Hf O O O O O Hf Hf Hf O O O O O O Hf O Hf O O O Hf O Hf O Hf Hf Hf O O Hf O O O O O O Hf O O O O O O O O Hf O O O Hf Hf O O Hf Hf O O O Li Li O O Li Al Li Li O O O Al Li", "tags": "01110010100100101010101110010100001011001011010001100111001001001101110112221122112222222111111122212222122211122111112121111222112112212122211111111111111111", "positions_angstrom": [[5.513, 0.102, 5.675], [9.481, 0.572, 9.818], [9.955, 6.136, 12.259], [6.15, 6.934, 10.488], [1.048, 9.253, 6.438], [4.401, 6.578, 8.563], [4.33, 3.633, 9.788], [0.268, 1.223, 5.633], [8.12, 2.361, 11.078], [9.171, 1.807, 7.62], [7.974, 6.078, 5.505], [3.56, 3.503, 14.867], [6.774, 4.021, 6.484], [9.333, 6.546, 8.247], [8.56, 8.692, 15.288], [2.059, 8.61, 8.752], [9.059, 1.292, 14.939], [5.366, 3.629, 8.565], [9.548, 6.603, 9.827], [2.837, 3.448, 9.125], [5.107, 7.669, 9.5], [8.251, 4.642, 6.284], [4.375, 4.96, 10.738], [8.705, 4.218, 13.578], [3.746, 3.402, 13.261], [6.03, 10.327, 8.689], [4.247, 4.987, 6.521], [6.71, 0.247, 10.096], [10.263, 1.562, 8.772], [2.338, 8.579, 10.335], [8.074, 7.434, 7.692], [4.642, 2.486, 6.266], [9.298, 1.867, 6.0], [9.106, 3.44, 5.562], [1.084, 10.281, 13.723], [2.879, 0.58, 6.174], [8.154, 0.793, 10.758], [0.237, 6.319, 10.885], [4.71, 0.629, 8.148], [7.489, 8.835, 5.578], [8.273, -0.037, 12.157], [4.408, 0.924, 6.558], [1.373, 7.462, 11.006], [2.328, 10.132, 12.798], [7.22, 0.104, 7.635], [3.42, 2.3, 12.072], [5.75, 8.758, 8.452], [9.016, 5.047, 7.673], [2.831, 7.26, 6.617], [1.967, 2.756, 11.495], [2.067, 9.913, 11.184], [1.318, 0.357, 6.554], [1.547, 7.996, 7.344], [1.544, 3.534, 10.125], [10.041, 6.286, 14.764], [1.141, 5.03, 10.536], [7.268, 7.373, 6.259], [4.265, 6.544, 6.941], [4.935, 6.416, 12.795], [5.257, 3.793, 6.953], [1.049, 0.831, 8.091], [5.639, 5.746, 11.533], [5.643, 7.14, 6.299], [7.098, 10.354, 6.023], [4.506, 2.412, 10.874], [3.961, 8.31, 10.491], [0.276, 7.023, 7.627], [8.492, 1.516, 16.479], [6.749, 4.651, 11.787], [0.241, 2.917, 9.459], [8.124, 0.929, 5.361], [9.032, 5.829, 13.543], [5.341, 1.548, 18.128], [-0.074, 1.565, 22.006], [-0.073, 6.82, 22.004], [5.179, 2.718, 22.427], [1.878, 1.375, 18.284], [4.547, 5.687, 16.307], [8.68, 7.97, 22.428], [8.678, 9.405, 20.9], [0.04, 0.135, 18.307], [8.204, 1.386, 18.234], [1.672, 7.968, 22.43], [6.926, 6.822, 22.009], [6.926, 0.316, 20.419], [3.426, 0.316, 20.417], [1.677, 4.154, 20.907], [5.177, 7.97, 22.436], [8.677, 5.528, 22.377], [5.688, 4.599, 18.447], [5.056, 9.533, 18.842], [4.94, 3.669, 15.688], [7.523, 0.323, 13.911], [-0.442, 7.781, 16.128], [6.944, 10.082, 18.156], [0.226, 9.597, 16.692], [6.93, 3.042, 20.612], [3.427, 5.567, 20.422], [-0.07, 5.559, 20.424], [6.176, 9.313, 14.009], [-0.072, 3.033, 20.615], [3.426, 6.818, 22.008], [5.174, 0.278, 22.374], [1.676, 9.403, 20.899], [6.81, 2.124, 13.527], [-0.073, 8.283, 20.606], [1.679, 5.526, 22.378], [5.178, 4.159, 20.903], [1.868, 7.658, 15.698], [3.672, 0.39, 18.25], [0.747, 6.989, 17.888], [5.176, 9.406, 20.905], [8.68, 4.156, 20.906], [6.802, 2.978, 18.187], [7.739, 3.007, 16.392], [8.471, 4.375, 18.772], [1.343, 2.903, 17.105], [7.266, 0.337, 16.29], [1.675, 2.715, 22.435], [2.962, 5.026, 15.073], [3.427, 3.041, 20.618], [4.635, 7.458, 15.38], [1.472, 4.134, 18.703], [7.079, 6.316, 18.189], [2.569, 2.47, 15.606], [8.676, 0.275, 22.372], [3.428, 8.29, 20.619], [-0.074, 0.309, 20.421], [8.799, 9.481, 18.798], [3.737, 6.527, 17.849], [6.926, 5.568, 20.424], [-0.314, 1.724, 17.009], [2.437, 7.947, 17.64], [8.677, 2.718, 22.432], [5.175, 5.528, 22.377], [6.736, 8.163, 17.429], [6.927, 1.572, 22.002], [-0.196, 5.29, 18.267], [6.926, 8.29, 20.618], [1.675, 0.273, 22.371], [3.426, 1.568, 22.003], [6.779, 7.776, 15.084], [1.793, 9.475, 18.842], [8.894, 6.627, 17.461], [7.664, 6.655, 13.725], [1.278, 5.744, 15.209], [9.342, 3.576, 15.186], [0.116, 4.361, 16.496], [3.393, 0.898, 12.81], [4.897, 8.324, 12.598], [7.601, 3.303, 12.413], [6.596, 3.372, 14.923], [3.438, 5.378, 12.791], [3.286, 8.928, 13.39], [3.381, 9.62, 16.627], [6.549, 5.878, 16.312], [3.289, 8.599, 15.074], [0.147, 0.278, 15.07]]}, "run_times": ["melt and quench of 2 cells with the learned potential PET-MAD, 64 runs (158 atoms): 1,994 to 8,509 s each on 4 vCPUs (AMD EPYC, Intel Xeon).", "r²SCAN relaxation, 126 runs (158 atoms): 89 to 1,089 s each on 16 vCPUs (AMD EPYC, Intel Xeon).", "HSE06 single point, 4 runs (158 atoms): 384 to 628 s each on 16 vCPUs (AMD EPYC, Intel Xeon)."]}